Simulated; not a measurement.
{"pair": "H–Cl", "atomic_numbers": [1, 17], "series": ["Short-range repulsion between H and another atom", "Short-range repulsion between Cl and another atom"], "about": "The energy of two neutral atoms as they're pushed together, over that of the separate atoms in the same method. It sets how an ion scatters and slows in plasma etching, sputtering and implantation. Each value is that of the lowest electronic state found with the nuclei at rest. A real collision can be too fast to stay in that state, and can eject electrons, and in a solid the neighbours change the last few eV.", "method": "All-electron calculations in PySCF, spin-unrestricted, with scalar relativity (spin-free X2C), Gaussian nuclei, density fitting and no spin–orbit coupling. The basis is Dyall's uncontracted all-electron triple-zeta one, to which we added even-tempered diffuse functions, and d and f functions in its gaps. It has no counterpoise correction. Of the functionals, r²SCAN is the main one, and only ωB97M-V has a term for dispersion.", "search": "At each distance r²SCAN searched the spins and the numbers of filled σ, π, δ and φ orbitals, in the like double-zeta basis, with real orbitals and the symmetry C2v. It moved one electron at a time, tried the neighbouring distances' configurations and orbitals, and tried opposite spins on the two atoms. The other methods ranked up to twelve of its configurations within 2 eV of its lowest, in that basis. Its own lowest few and each of theirs were then run in the triple-zeta basis, where each method gives its lowest. They all start from r²SCAN's orbitals, so they can miss a state that it puts higher or lacks, as where Hartree–Fock would part the two spins further, or slide into another of the same symmetry. No solution's stability was tested, so one may be a saddle point, and too high. For each free atom, up to eight within 2 eV were run in every method. A d-block atom was also run from every high-spin filling of its s and d orbitals, and of their hybrids. Under about 100 eV, Hartree–Fock then made a like search of its own for the pair, and gives the lower of its two results. MP2 and CCSD(T) weren't run on that search's states.", "correlated_methods": "CCSD(T) is unrestricted MP2 in the triple-zeta basis, plus the difference between CCSD(T) and MP2 in the double-zeta one, without its highest empty orbitals. For the pair it's the lowest over the configurations that are lowest in r²SCAN, ωB97M-V or MP2. A run with an amplitude over 0.6 has broken down, and isn't counted, for the pair or for an atom. CCSD(T) also needs the same Hartree–Fock determinant in both bases. So under 100 eV it isn't given where a jump in the difference between their MP2 correlation energies suggests otherwise, as at about 0.2% of points. MP2 and CCSD(T) correlate all 18 electrons.", "formulas": "ZBL, Kr–C and Molière aren't calculations of this pair. They're the general screened Coulomb formulas that simulators of sputtering and implantation use, with the last two on Firsov's screening length, as in SDTrimSP's manual (Mutzke et al., report IPP 2019-02).", "numerical_checks": "A sample of 89 pairs was searched again, about twice as widely. Atoms with open d shells are the hardest to search, and there is one such atom in 39 of those pairs, and two in 14. Of the sample's 1845 distances, the second search was over 0.05 eV lower at 5 (at worst by 0.08 eV, for Mg–La at 2.2 Å, or 4% of its energy of 2.11 eV), and the first at 4 (at worst by 0.12 eV, for Br–Zr at 2 Å, or 7.1% of its energy of -1.67 eV). At 24 test geometries of 12 pairs, a much finer grid, exact integrals on the same density, and dropping fewer nearly dependent functions each moved r²SCAN's repulsion by at most 0.004 eV, and at most 0.7%.", "lab_check": "This sort of pair hasn't been checked against measurements, which we have only for pairs of noble gases. Pairs of noble gases missed our check against 26 curves of 14 pairs, which were fitted to the scattering of fast beams between 1954 and 1974, and mostly come from one review (Leonas, Sov. Phys. Usp. 15, 266 (1973)). At the middles of those curves, from 0.4 to 78 eV, r²SCAN's closest approach is off by a mean 5.4% (the mark was 5%, the signed mean is +3.7% and the worst 13%), CCSD(T)'s by 5.4% and the ZBL formula's by 9.7%. In its changes between pairs, of a mean 0.61 Å, r²SCAN is off by 21% (the mark was a third), with the right sign in 219 of the 222 over 0.1 Å.", "free_atoms_in_r²SCAN": {"H": {"spin": 1, "highest_filled_level_eV": -8.03}, "Cl": {"spin": 1, "highest_filled_level_eV": -8.44}}, "energies_eV": [{"distance_Å": 0.05, "r²SCAN": 3523.2, "LDA": 3523.5, "PBE0": 3523.4, "ωB97M-V": 3523.4, "Hartree–Fock": 3524.9, "MP2": 3523.2, "CCSD(T)": 3523.3, "ZBL": 3529.3, "Kr–C": 3644.7, "Molière": 3471.4}, {"distance_Å": 0.07, "r²SCAN": 2260.0, "LDA": 2260.0, "PBE0": 2260.2, "ωB97M-V": 2260.3, "Hartree–Fock": 2261.7, "MP2": 2260.0, "CCSD(T)": 2260.2, "ZBL": 2251.9, "Kr–C": 2339.3, "Molière": 2224.6}, {"distance_Å": 0.1, "r²SCAN": 1353.8, "LDA": 1353.7, "PBE0": 1353.9, "ωB97M-V": 1354.0, "Hartree–Fock": 1355.4, "MP2": 1353.6, "CCSD(T)": 1353.8, "ZBL": 1349.0, "Kr–C": 1409.4, "Molière": 1342.7}, {"distance_Å": 0.125, "r²SCAN": 955.0, "LDA": 954.9, "PBE0": 955.1, "ωB97M-V": 955.1, "Hartree–Fock": 956.5, "MP2": 954.8, "CCSD(T)": 954.9, "ZBL": 957.0, "Kr–C": 1003.5, "Molière": 957.9}, {"distance_Å": 0.15, "r²SCAN": 706.2, "LDA": 706.0, "PBE0": 706.3, "ωB97M-V": 706.1, "Hartree–Fock": 707.6, "MP2": 705.8, "CCSD(T)": 706.0, "ZBL": 711.8, "Kr–C": 749.3, "Molière": 716.4}, {"distance_Å": 0.2, "r²SCAN": 427.8, "LDA": 427.4, "PBE0": 427.8, "ωB97M-V": 427.6, "Hartree–Fock": 429.1, "MP2": 427.4, "CCSD(T)": 427.5, "ZBL": 431.5, "Kr–C": 458.8, "Molière": 439.7}, {"distance_Å": 0.25, "r²SCAN": 285.5, "LDA": 284.9, "PBE0": 285.5, "ωB97M-V": 285.4, "Hartree–Fock": 287.0, "MP2": 285.1, "CCSD(T)": 285.2, "ZBL": 282.9, "Kr–C": 305.0, "Molière": 293.3}, {"distance_Å": 0.3, "r²SCAN": 202.4, "LDA": 201.6, "PBE0": 202.4, "ωB97M-V": 202.3, "Hartree–Fock": 204.0, "MP2": 202.1, "CCSD(T)": 202.2, "ZBL": 195.3, "Kr–C": 214.0, "Molière": 207.1}, {"distance_Å": 0.35, "r²SCAN": 148.0, "LDA": 147.1, "PBE0": 148.0, "ωB97M-V": 147.9, "Hartree–Fock": 149.7, "MP2": 147.7, "CCSD(T)": 147.8, "ZBL": 139.9, "Kr–C": 156.0, "Molière": 152.6}, {"distance_Å": 0.4, "r²SCAN": 109.4, "LDA": 108.6, "PBE0": 109.5, "ωB97M-V": 109.3, "Hartree–Fock": 111.1, "MP2": 109.2, "CCSD(T)": 109.3, "ZBL": 103.1, "Kr–C": 116.9, "Molière": 116.1}, {"distance_Å": 0.45, "r²SCAN": 80.95, "LDA": 80.21, "PBE0": 81.01, "ωB97M-V": 80.86, "Hartree–Fock": 82.55, "MP2": 80.78, "CCSD(T)": 80.82, "ZBL": 77.75, "Kr–C": 89.6, "Molière": 90.6}, {"distance_Å": 0.5, "r²SCAN": 59.57, "LDA": 58.91, "PBE0": 59.64, "ωB97M-V": 59.47, "Hartree–Fock": 61.08, "MP2": 59.4, "CCSD(T)": 59.44, "ZBL": 59.74, "Kr–C": 69.87, "Molière": 72.16}, {"distance_Å": 0.6, "r²SCAN": 31.2, "LDA": 30.66, "PBE0": 31.27, "ωB97M-V": 31.08, "Hartree–Fock": 32.54, "MP2": 31.03, "CCSD(T)": 31.06, "ZBL": 36.91, "Kr–C": 44.26, "Molière": 47.92}, {"distance_Å": 0.7, "r²SCAN": 14.95, "LDA": 14.47, "PBE0": 15.03, "ωB97M-V": 14.84, "Hartree–Fock": 16.19, "MP2": 14.79, "CCSD(T)": 14.83, "ZBL": 23.93, "Kr–C": 29.26, "Molière": 33.24}, {"distance_Å": 0.8, "r²SCAN": 5.665, "LDA": 5.201, "PBE0": 5.737, "ωB97M-V": 5.568, "Hartree–Fock": 6.857, "MP2": 5.524, "CCSD(T)": 5.562, "ZBL": 16.09, "Kr–C": 19.99, "Molière": 23.75}, {"distance_Å": 0.9, "r²SCAN": 0.424, "LDA": -0.051, "PBE0": 0.489, "ωB97M-V": 0.345, "Hartree–Fock": 1.597, "MP2": 0.306, "CCSD(T)": 0.342, "ZBL": 11.14, "Kr–C": 14.02, "Molière": 17.33}, {"distance_Å": 1.0, "r²SCAN": -2.437, "LDA": -2.938, "PBE0": -2.376, "ωB97M-V": -2.5, "Hartree–Fock": -1.259, "MP2": -2.529, "CCSD(T)": -2.498, "ZBL": 7.891, "Kr–C": 10.06, "Molière": 12.84}, {"distance_Å": 1.1, "r²SCAN": -3.882, "LDA": -4.42, "PBE0": -3.826, "ωB97M-V": -3.937, "Hartree–Fock": -2.684, "MP2": -3.949, "CCSD(T)": -3.926, "ZBL": 5.696, "Kr–C": 7.348, "Molière": 9.631}], "closest_approach": {"about": "The turning point of a head-on collision with that energy in the centre-of-mass frame, by interpolating each method's energies.", "values": [{"energy_eV": 1, "distance_Å": {"r²SCAN": 0.885, "LDA": 0.875, "PBE0": 0.887, "ωB97M-V": 0.883, "Hartree–Fock": 0.916, "MP2": 0.883, "CCSD(T)": 0.883, "ZBL": 1.719, "Kr–C": 1.851, "Molière": 1.98}, "formulas'_errors_in_%_of_r²SCAN's_distance": {"ZBL": 94.1, "Kr–C": 109.1, "Molière": 123.6}, "of_the_methods_but_Hartree–Fock": {"spread_in_%_of_r²SCAN's_distance": 1.4, "against_ZBL": "all stop the atoms closer together"}}, {"energy_eV": 3, "distance_Å": {"r²SCAN": 0.844, "LDA": 0.835, "PBE0": 0.845, "ωB97M-V": 0.842, "Hartree–Fock": 0.867, "MP2": 0.841, "CCSD(T)": 0.842, "ZBL": 1.312, "Kr–C": 1.414, "Molière": 1.536}, "formulas'_errors_in_%_of_r²SCAN's_distance": {"ZBL": 55.5, "Kr–C": 67.7, "Molière": 82.1}, "of_the_methods_but_Hartree–Fock": {"spread_in_%_of_r²SCAN's_distance": 1.1, "against_ZBL": "all stop the atoms closer together"}}, {"energy_eV": 10, "distance_Å": {"r²SCAN": 0.746, "LDA": 0.741, "PBE0": 0.747, "ωB97M-V": 0.745, "Hartree–Fock": 0.76, "MP2": 0.745, "CCSD(T)": 0.745, "ZBL": 0.931, "Kr–C": 1.002, "Molière": 1.087}, "formulas'_errors_in_%_of_r²SCAN's_distance": {"ZBL": 24.7, "Kr–C": 34.2, "Molière": 45.6}, "of_the_methods_but_Hartree–Fock": {"spread_in_%_of_r²SCAN's_distance": 0.8, "against_ZBL": "all stop the atoms closer together"}}, {"energy_eV": 30, "distance_Å": {"r²SCAN": 0.606, "LDA": 0.603, "PBE0": 0.606, "ωB97M-V": 0.605, "Hartree–Fock": 0.612, "MP2": 0.605, "CCSD(T)": 0.605, "ZBL": 0.647, "Kr–C": 0.694, "Molière": 0.73}, "formulas'_errors_in_%_of_r²SCAN's_distance": {"ZBL": 6.7, "Kr–C": 14.5, "Molière": 20.5}, "of_the_methods_but_Hartree–Fock": {"spread_in_%_of_r²SCAN's_distance": 0.5, "against_ZBL": "all stop the atoms closer together"}}, {"energy_eV": 100, "distance_Å": {"r²SCAN": 0.415, "LDA": 0.4136, "PBE0": 0.4151, "ωB97M-V": 0.4148, "Hartree–Fock": 0.4178, "MP2": 0.4147, "CCSD(T)": 0.4148, "ZBL": 0.4053, "Kr–C": 0.4289, "Molière": 0.4295}, "formulas'_errors_in_%_of_r²SCAN's_distance": {"ZBL": -2.3, "Kr–C": 3.4, "Molière": 3.5}, "of_the_methods_but_Hartree–Fock": {"spread_in_%_of_r²SCAN's_distance": 0.3, "against_ZBL": "all stop the atoms farther apart"}}, {"energy_eV": 300, "distance_Å": {"r²SCAN": 0.2434, "LDA": 0.2431, "PBE0": 0.2434, "ωB97M-V": 0.2433, "Hartree–Fock": 0.244, "MP2": 0.2432, "CCSD(T)": 0.2433, "ZBL": 0.2426, "Kr–C": 0.2522, "Molière": 0.247}, "formulas'_errors_in_%_of_r²SCAN's_distance": {"ZBL": -0.3, "Kr–C": 3.6, "Molière": 1.5}, "of_the_methods_but_Hartree–Fock": {"spread_in_%_of_r²SCAN's_distance": 0.1, "against_ZBL": "all stop the atoms farther apart"}}, {"energy_eV": 1000, "distance_Å": {"r²SCAN": 0.1215, "LDA": 0.1215, "PBE0": 0.1215, "ωB97M-V": 0.1215, "Hartree–Fock": 0.1216, "MP2": 0.1214, "CCSD(T)": 0.1215, "ZBL": 0.1216, "Kr–C": 0.1253, "Molière": 0.1216}, "formulas'_errors_in_%_of_r²SCAN's_distance": {"ZBL": 0.1, "Kr–C": 3.1, "Molière": 0.1}, "of_the_methods_but_Hartree–Fock": {"spread_in_%_of_r²SCAN's_distance": 0.0, "against_ZBL": "all stop the atoms closer together"}}, {"energy_eV": 3000, "distance_Å": {"r²SCAN": 0.0567, "LDA": 0.0567, "PBE0": 0.0567, "ωB97M-V": 0.0567, "Hartree–Fock": 0.0567, "MP2": 0.0567, "CCSD(T)": 0.0567, "ZBL": 0.0566, "Kr–C": 0.0581, "Molière": 0.056}, "formulas'_errors_in_%_of_r²SCAN's_distance": {"ZBL": -0.1, "Kr–C": 2.6, "Molière": -1.3}, "of_the_methods_but_Hartree–Fock": {"spread_in_%_of_r²SCAN's_distance": 0.0, "against_ZBL": "all stop the atoms farther apart"}}]}, "momentum_transfer_cross_section": {"about": "The classical scattering integral of 1 − cos θ over the impact area, at that energy in the centre-of-mass frame, by our own quadrature. A calculated curve counts only where it's positive, so the pair's attraction is left out. The nuclear stopping is the energy that the moving atom loses to one at rest, integrated over the impact area, and so is that area times half its loss in a head-on collision. It's for the elements' mean masses, and leaves out electronic stopping.", "values": [{"energy_eV": 100, "area_Å²": {"r²SCAN": 0.732, "LDA": 0.727, "PBE0": 0.732, "ωB97M-V": 0.731, "Hartree–Fock": 0.742, "MP2": 0.73, "CCSD(T)": 0.731, "ZBL": 0.722, "Kr–C": 0.821, "Molière": 0.863}, "formulas'_errors_in_%_of_r²SCAN's_area": {"ZBL": -1.3, "Kr–C": 12.2, "Molière": 18.0}, "nuclear_stopping": {"H on Cl": {"energy_in_the_laboratory_eV": 103, "eV_Å²": {"r²SCAN": 4.05, "ZBL": 3.99}}, "Cl on H": {"energy_in_the_laboratory_eV": 3617, "eV_Å²": {"r²SCAN": 142.0, "ZBL": 140.0}}}}, {"energy_eV": 300, "area_Å²": {"r²SCAN": 0.299, "LDA": 0.297, "PBE0": 0.299, "ωB97M-V": 0.299, "Hartree–Fock": 0.301, "MP2": 0.298, "CCSD(T)": 0.298, "ZBL": 0.284, "Kr–C": 0.313, "Molière": 0.307}, "formulas'_errors_in_%_of_r²SCAN's_area": {"ZBL": -5.1, "Kr–C": 4.7, "Molière": 2.9}, "nuclear_stopping": {"H on Cl": {"energy_in_the_laboratory_eV": 309, "eV_Å²": {"r²SCAN": 4.96, "ZBL": 4.71}}, "Cl on H": {"energy_in_the_laboratory_eV": 10851, "eV_Å²": {"r²SCAN": 174.0, "ZBL": 165.0}}}}, {"energy_eV": 1000, "area_Å²": {"r²SCAN": 0.0834, "LDA": 0.0833, "PBE0": 0.0834, "ωB97M-V": 0.0834, "Hartree–Fock": 0.0837, "MP2": 0.0833, "CCSD(T)": 0.0834, "ZBL": 0.0826, "Kr–C": 0.0886, "Molière": 0.0845}, "formulas'_errors_in_%_of_r²SCAN's_area": {"ZBL": -1.0, "Kr–C": 6.2, "Molière": 1.3}, "nuclear_stopping": {"H on Cl": {"energy_in_the_laboratory_eV": 1028, "eV_Å²": {"r²SCAN": 4.61, "ZBL": 4.57}}, "Cl on H": {"energy_in_the_laboratory_eV": 36169, "eV_Å²": {"r²SCAN": 162.0, "ZBL": 161.0}}}}, {"energy_eV": 3000, "area_Å²": {"r²SCAN": 0.0216, "LDA": 0.0216, "PBE0": 0.0216, "ωB97M-V": 0.0216, "Hartree–Fock": 0.0217, "MP2": 0.0216, "CCSD(T)": 0.0216, "ZBL": 0.0214, "Kr–C": 0.0228, "Molière": 0.0214}, "formulas'_errors_in_%_of_r²SCAN's_area": {"ZBL": -0.8, "Kr–C": 5.4, "Molière": -1.1}, "nuclear_stopping": {"H on Cl": {"energy_in_the_laboratory_eV": 3085, "eV_Å²": {"r²SCAN": 3.59, "ZBL": 3.56}}, "Cl on H": {"energy_in_the_laboratory_eV": 108506, "eV_Å²": {"r²SCAN": 126.0, "ZBL": 125.0}}}}]}, "electronic_states": {"about": "In r²SCAN. The screening is the energy as a share of the bare nuclei's repulsion. The spin is the excess of electrons with one spin over those with the other, or 2S. Where S² is well over S(S + 1), the determinant mixes several spin states, and its spin needn't be the true ground state's. Other methods' spins are given where their lowest configuration's differs. A dipole is positive if the second atom's end is. The next configuration's energy is over the lowest's, and is given only where one that was run lies within 1 eV. It has to differ in its numbers of σ, π, δ or φ electrons, or of doubly filled orbitals.", "values": [{"distance_Å": 0.05, "screening": 0.72, "electrons": "10 σ, 8 π", "spin": 0, "S²": 0.0, "highest_filled_level_eV": -10.58, "dipole_D": -0.19, "starts_tried": 4}, {"distance_Å": 0.07, "screening": 0.646, "electrons": "10 σ, 8 π", "spin": 0, "S²": 0.0, "highest_filled_level_eV": -10.46, "dipole_D": -0.32, "starts_tried": 5}, {"distance_Å": 0.1, "screening": 0.553, "electrons": "10 σ, 8 π", "spin": 0, "S²": 0.0, "highest_filled_level_eV": -10.33, "dipole_D": -0.45, "starts_tried": 5}, {"distance_Å": 0.125, "screening": 0.488, "electrons": "10 σ, 8 π", "spin": 0, "S²": 0.0, "highest_filled_level_eV": -10.28, "dipole_D": -0.49, "starts_tried": 5}, {"distance_Å": 0.15, "screening": 0.433, "electrons": "10 σ, 8 π", "spin": 0, "S²": 0.0, "highest_filled_level_eV": -10.25, "dipole_D": -0.48, "starts_tried": 5}, {"distance_Å": 0.2, "screening": 0.349, "electrons": "10 σ, 8 π", "spin": 0, "S²": 0.0, "highest_filled_level_eV": -10.22, "dipole_D": -0.4, "starts_tried": 5}, {"distance_Å": 0.25, "screening": 0.292, "electrons": "10 σ, 8 π", "spin": 0, "S²": 0.0, "highest_filled_level_eV": -10.12, "dipole_D": -0.31, "starts_tried": 5}, {"distance_Å": 0.3, "screening": 0.248, "electrons": "10 σ, 8 π", "spin": 0, "S²": 0.0, "highest_filled_level_eV": -9.91, "dipole_D": -0.28, "starts_tried": 5}, {"distance_Å": 0.35, "screening": 0.212, "electrons": "10 σ, 8 π", "spin": 0, "S²": 0.0, "highest_filled_level_eV": -9.65, "dipole_D": -0.3, "starts_tried": 5}, {"distance_Å": 0.4, "screening": 0.179, "electrons": "10 σ, 8 π", "spin": 0, "S²": 0.0, "highest_filled_level_eV": -9.41, "dipole_D": -0.37, "starts_tried": 5}, {"distance_Å": 0.45, "screening": 0.149, "electrons": "10 σ, 8 π", "spin": 0, "S²": 0.0, "highest_filled_level_eV": -9.22, "dipole_D": -0.43, "starts_tried": 5}, {"distance_Å": 0.5, "screening": 0.122, "electrons": "10 σ, 8 π", "spin": 0, "S²": 0.0, "highest_filled_level_eV": -9.08, "dipole_D": -0.48, "starts_tried": 5}, {"distance_Å": 0.6, "screening": 0.0765, "electrons": "10 σ, 8 π", "spin": 0, "S²": 0.0, "highest_filled_level_eV": -8.91, "dipole_D": -0.57, "starts_tried": 5}, {"distance_Å": 0.7, "screening": 0.0427, "electrons": "10 σ, 8 π", "spin": 0, "S²": 0.0, "highest_filled_level_eV": -8.81, "dipole_D": -0.63, "starts_tried": 5}, {"distance_Å": 0.8, "screening": 0.0185, "electrons": "10 σ, 8 π", "spin": 0, "S²": 0.0, "highest_filled_level_eV": -8.73, "dipole_D": -0.69, "starts_tried": 5}, {"distance_Å": 0.9, "screening": 0.00156, "electrons": "10 σ, 8 π", "spin": 0, "S²": 0.0, "highest_filled_level_eV": -8.65, "dipole_D": -0.76, "starts_tried": 5}, {"distance_Å": 1.0, "screening": -0.00995, "electrons": "10 σ, 8 π", "spin": 0, "S²": 0.0, "highest_filled_level_eV": -8.58, "dipole_D": -0.84, "starts_tried": 5}, {"distance_Å": 1.1, "screening": -0.0174, "electrons": "10 σ, 8 π", "spin": 0, "S²": 0.0, "highest_filled_level_eV": -8.5, "dipole_D": -0.93, "starts_tried": 5}]}, "convergence_with_the_basis": [{"distance_Å": 0.05, "r²SCAN_eV": {"double_zeta": 3524.3, "triple_zeta": 3523.2, "quadruple_zeta": 3523.1}, "triple_over_quadruple_in_%": 0.0}, {"distance_Å": 0.25, "r²SCAN_eV": {"double_zeta": 285.8, "triple_zeta": 285.5, "quadruple_zeta": 285.4}, "triple_over_quadruple_in_%": 0.0}, {"distance_Å": 0.6, "r²SCAN_eV": {"double_zeta": 31.33, "triple_zeta": 31.2, "quadruple_zeta": 31.17}, "triple_over_quadruple_in_%": 0.1}, {"distance_Å": 0.8, "r²SCAN_eV": {"double_zeta": 5.801, "triple_zeta": 5.665, "quadruple_zeta": 5.642}, "triple_over_quadruple_in_%": 0.4}], "against_VASP": {"about": "How close VASP's PAW files can come. These are other runs than those above: r²SCAN without spin and with Fermi smearing of 0.3 eV, for the pair and its atoms, so that both codes treat spin and occupations alike. The values are free energies. VASP had its PBE-made files, a cubic box of 11 Å and the stated cutoff. Its error is against PySCF with all electrons, and includes those of its frozen cores, its overlapping spheres, its cutoff and its box, and that of PySCF's basis. The box's reached 3.5% in tests with Cs, at 3 eV. VASP's error is given as a percentage only where the all-electron repulsion is over 3 eV. A null is a run that didn't converge or finish, as VASP's may not where its spheres overlap far.", "values": [{"distance_Å": 0.3, "all_electrons_eV": 201.7, "VASP_eV": {"H and Cl at 400 eV": 177.7, "H_h_GW and Cl_h at 900 eV": 182.1}, "error_in_%": {"H and Cl at 400 eV": -11.9, "H_h_GW and Cl_h at 900 eV": -9.7}}, {"distance_Å": 0.35, "all_electrons_eV": 147.3, "VASP_eV": {"H and Cl at 400 eV": 131.5, "H_h_GW and Cl_h at 900 eV": 134.6}, "error_in_%": {"H and Cl at 400 eV": -10.7, "H_h_GW and Cl_h at 900 eV": -8.6}}, {"distance_Å": 0.4, "all_electrons_eV": 108.7, "VASP_eV": {"H and Cl at 400 eV": 97.72, "H_h_GW and Cl_h at 900 eV": 99.93}, "error_in_%": {"H and Cl at 400 eV": -10.1, "H_h_GW and Cl_h at 900 eV": -8.1}}, {"distance_Å": 0.45, "all_electrons_eV": 80.24, "VASP_eV": {"H and Cl at 400 eV": 72.48, "H_h_GW and Cl_h at 900 eV": 74.09}, "error_in_%": {"H and Cl at 400 eV": -9.7, "H_h_GW and Cl_h at 900 eV": -7.7}}, {"distance_Å": 0.5, "all_electrons_eV": 58.86, "VASP_eV": {"H and Cl at 400 eV": 53.36, "H_h_GW and Cl_h at 900 eV": 54.62}, "error_in_%": {"H and Cl at 400 eV": -9.3, "H_h_GW and Cl_h at 900 eV": -7.2}}, {"distance_Å": 0.6, "all_electrons_eV": 30.48, "VASP_eV": {"H and Cl at 400 eV": 27.66, "H_h_GW and Cl_h at 900 eV": 28.63}, "error_in_%": {"H and Cl at 400 eV": -9.3, "H_h_GW and Cl_h at 900 eV": -6.1}}, {"distance_Å": 0.7, "all_electrons_eV": 14.24, "VASP_eV": {"H and Cl at 400 eV": 12.76, "H_h_GW and Cl_h at 900 eV": 13.52}, "error_in_%": {"H and Cl at 400 eV": -10.4, "H_h_GW and Cl_h at 900 eV": -5.1}}, {"distance_Å": 0.8, "all_electrons_eV": 4.954, "VASP_eV": {"H and Cl at 400 eV": 4.213, "H_h_GW and Cl_h at 900 eV": 4.697}, "error_in_%": {"H and Cl at 400 eV": -15.0, "H_h_GW and Cl_h at 900 eV": -5.2}}, {"distance_Å": 0.9, "all_electrons_eV": -0.288, "VASP_eV": {"H and Cl at 400 eV": -0.628, "H_h_GW and Cl_h at 900 eV": -0.388}}, {"distance_Å": 1.0, "all_electrons_eV": -3.148, "VASP_eV": {"H and Cl at 400 eV": -3.291, "H_h_GW and Cl_h at 900 eV": -3.198}}, {"distance_Å": 1.1, "all_electrons_eV": -4.593, "VASP_eV": {"H and Cl at 400 eV": -4.654, "H_h_GW and Cl_h at 900 eV": -4.624}}, {"distance_Å": 1.2, "all_electrons_eV": -5.198, "VASP_eV": {"H and Cl at 400 eV": -5.23, "H_h_GW and Cl_h at 900 eV": -5.218}}, {"distance_Å": 1.3, "all_electrons_eV": -5.306, "VASP_eV": {"H and Cl at 400 eV": -5.329, "H_h_GW and Cl_h at 900 eV": -5.319}}]}, "run_times": ["a free atom's levels in PySCF, in r²SCAN and then Hartree–Fock, to choose its frozen core, 2 runs (1 atoms): 2 s each on 16 vCPUs (AMD EPYC).", "all-electron runs of a free atom in PySCF: a search of its configurations in r²SCAN, and then LDA, PBE0, ωB97M-V, Hartree–Fock, MP2 and CCSD(T), 2 runs (1 atoms): 9 s each on 16 vCPUs (AMD EPYC).", "all-electron runs of the pair at each distance in PySCF: a search of its configurations in r²SCAN, and then LDA, PBE0, ωB97M-V, Hartree–Fock, MP2 and CCSD(T) (2 atoms): 106 s on 16 vCPUs (AMD EPYC).", "a search of the pair's configurations, in all-electron Hartree–Fock in PySCF (2 atoms): 8 s on 16 vCPUs (AMD EPYC).", "all-electron r²SCAN single points without spin in PySCF, of the pair and its atoms (2 atoms): 13 s on 16 vCPUs (AMD EPYC)."]}